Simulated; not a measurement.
{"formula": "Zr9Mo4S", "space_group": "P6_3/mmc", "property": "optical response and colour of a metal", "method": {"name": "r²SCAN", "program": "dft", "known_error": "In our tests on 21 metals, its reflectance near 633 nm missed the measured one by 4 percentage points in the median, but by 19 to 28 in copper, TiN and AuAl₂, and in an earlier test by 38 in VN."}, "notes": ["The spectrum is that of independent particles, without local fields or spin–orbit coupling. The free electrons' damping isn't calculated, but taken as 0.1 eV. The transitions between bands are smeared by 0.1 eV, and their lifetimes, which would smooth peaks and dips, are left out.", "A reflectance is a flat surface's at normal incidence, and the colour is that of its mirror reflection in daylight. They and ε are means over polarisations. The film is free-standing and has that mean ε, and the sunlight is AM1.5G. The sphere is far smaller than the wavelength, and a value for a range is a mean over photon energy.", "The lowest plasmon is taken as the first energy at which ε₁ rises through zero with an ε₂ under 2, or under 5 if that zero is sharp. The strongest peak of energy loss can lie far higher. Over 8 eV ε₁ often grazes zero, so the plasmon can be many eV wide, and another zero could have counted. Its energy hasn't been tested against measurement."], "values": {"unscreened_plasma_energy_of_free_electrons_eV": 2.03, "least_unscreened_plasma_energy_over_polarisations_eV": 1.75, "polarisation_of_plasmon_and_onset": "along c", "lowest_plasmon_eV": 18.37, "interband_onset_eV": null, "reflectance_percent": {"450 nm": 56, "550 nm": 58, "633 nm": 58, "650 nm": 57}, "permittivity_at_633_nm": {"ε1": 2.6, "ε2": 29}, "interband_ε2": {"0.5 eV": 85, "0.75 eV": 65, "1 eV": 47, "1.25 eV": 36, "1.5 eV": 35, "2 eV": 29, "3 eV": 18, "5 eV": 10}, "colour_CIELAB": {"L*": 81, "a*": 0, "b*": 2, "C*": 2}, "sunlight_absorbed_by_an_opaque_piece_percent": 40, "daylight_through_a_10_nm_film_percent": 17, "width_of_hyperbolic_range_eV": 0.0, "absorption_of_a_small_sphere_in_water_um2_per_um3": {"400 to 700 nm": 12, "700 to 1350 nm": 4.0}, "mean_interband_ε2_from_800_to_2500_nm": 50}, "structure": {"cell": {"a": 8.747, "c": 8.616}, "sites": [["Zr", "6h", 0.5403, 0.0806, 0.25], ["Zr", "12k", 0.1972, 0.3944, 0.0485], ["Mo", "2a", 0, 0, 0], ["Mo", "6h", 0.8918, 0.7836, 0.25], ["S", "2c", "1/3", "2/3", 0.25]], "relaxed_in": "r²SCAN", "starting_structure": "a calculated one from the Materials Project"}, "ground_state": {"method": "r²SCAN", "program": "dft", "energy_above_hull_meV_per_atom": 26, "magnetic_order": "none"}, "notes_on_the_results": {"notes": ["The free electrons' plasma energy is 2.03 eV (1.8 across c and 2.5 along c). The plasmon is given for light polarised along c, where the crystal conducts best. That polarisation's ε₁ first rises through zero at 0.65 eV, but with an ε₂ of 61 that is too damped to count as a plasmon. The lowest zero that is sharp, or has little loss, is the plasmon at 18.37 eV.", "For light polarised along c, the ε₂ of the transitions between bands is already over 1 at 0.3 eV, the lowest energy that is looked at, so no onset is given. A clear window, in which it stays under 1 just above the plasmon, is looked for only where the plasmon lies under 5 eV.", "The absorption of a small sphere of it in water has no strong, clear peak between 0.5 and 5 eV, but rises to 52 μm² per μm³ by 5 eV. The sphere's plasmon needs ε₁ near −3.5 and a small ε₂.", "From 2.06 eV to 2.48 eV, ε₁ is negative for one polarisation and positive for another, and that is the widest of several such stretches. But to count as hyperbolic it has to be larger in size than ε₂ in both, and no such range is 0.05 eV wide. Within that stretch it comes nearest at 2.21 eV, where ε is −2.4 + 25i across c and 2.4 + 26i along c."]}, "run_times": {"this_property": ["r²SCAN single point with independent-particle optics (28 atoms, 5×5×5 k-mesh, 465 bands, k·p interpolation between the k-points): 1.7 min on 16 vCPUs (AMD EPYC)."]}}